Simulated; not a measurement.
{"title": "A matched pair for the selective deposition of W: WF₆, with AcOH as the inhibitor, on TiN(100) and on Al₂O₃", "precursor": "WF₆ [tungsten hexafluoride]", "inhibitor": "AcOH [acetic acid]", "co-reactant": "H₂ [hydrogen]", "series": ["Selective deposition: each precursor, after AcOH [acetic acid], on two surfaces. The first is bare TiN(100), and the second is amorphous Al₂O₃ with 7.2 OH per nm²", "Selective deposition: WF₆ [tungsten hexafluoride], after each inhibitor, on two surfaces. The first is bare TiN(100), and the second is amorphous Al₂O₃ with 7.2 OH per nm²"], "method": "Plane-wave PAW DFT, on periodic slabs. Learned potentials quenched any glass and proposed the poses and paths, and r²SCAN+rVV10 refined the lowest, so it gives the structures, bond lengths and charges. The other functionals' energies are single points on those structures, with hybrids only where the slab has a gap. A lower pose or path may exist, and only a few sorts of first reaction were searched. On a layer those were up to three sorts at what is left of the surface, and one attack on the inhibitor.", "known_errors": "Such calculations failed our test of whether they predict a measured selectivity. A kinetic rule, which we fixed beforehand, turned their energies into a call of growth on one surface, on the other, or with no selectivity. It was right for 22 of 50 published cases (44%), where always saying “no selectivity” is right for 25. Of the 25 selective cases it got 6 and had 3 backwards, and it called 9 of the other 25 selective. Where all the functionals agreed it was right for 19 of 38. On 24 further cases it got 11, as does that same guess. This tests the slabs, the energies and that rule together, and says nothing of any one energy's accuracy. The simpler comparisons of rates that are given here weren't tested themselves, and neither they nor the methods' agreement should be read as a forecast of whether or where a film grows. Each surface is one small, ideal patch, which is taken to stay as it is. A rate is that of the most reactive site that was found, however scarce, so a face with few such sites can seem as reactive as one with many. Steps, grain boundaries, dirt, later reactions, the precursor's decomposition in the gas and the growth of nuclei are left out, so a ratio of first steps' rates isn't a film's selectivity. This method's transition states missed our check against measurements: r²SCAN+rVV10 put 18 of 19, mostly of small molecules on silicon and metals, lower against the gas than experiments do, and was off by 0.38 eV on average (76% of their mean size, or 3.7 decades in a rate at 250 °C), and rev-vdW-DF2 by 0.30 eV (59%). A second check judged r²SCAN+rVV10's mean errors by pass marks that we fixed beforehand. Its measurements are mostly of small molecules, and its desorptions mostly of weakly bound ones, near 200 K. The 55 free-energy barriers to desorption from metals were 22% off, mostly too high, which passes, but is no better than guessing one value for all (rev-vdW-DF2 was 30% off, mostly too low, and misses). Without Au and Ag r²SCAN+rVV10's error is 32%, which would miss. The 31 on bare oxides and graphite were 18% off, which passes (rev-vdW-DF2 was 29% off, and misses). The 20 prefactors of desorption were 1.5 decades off, mostly too high, which only just passes, but is no better than guessing one value for all. The 16 free-energy barriers to a first reaction on metals were 26% off, mostly too low, which misses (rev-vdW-DF2 was 26% off, mostly too low, and misses). The 14 free-energy barriers to a layer's decomposition on metals were 51% off, mostly too high, which misses, and is no better than guessing one value for all (rev-vdW-DF2 was 50% off, and misses). The worst was four times too high, in a perfect layer that left its fragments no free site, and 3 more layers gave no value. The 10 chances that a precursor reacts at a collision were 4.2 decades off, too high in 8, which misses, and is no better than guessing one value for all (rev-vdW-DF2 was 4.0 decades off, too high in 8, and misses). About half of those references are our estimates from the dose that saturates a face, whereas the calculation is for its best site. The 12 chances that H₂ or CH₄ reacts at a collision with a metal were 1.6 decades off, too high in 12, which passes (rev-vdW-DF2 was 1.0 decades off, too high in 10, and passes). The 43 full layers' densities were 27% off, which misses. On metals the outcome was right for 42 of 43 molecules that react on heating, and 18 of 27 that leave whole, which misses. Another 5 of its slowest cases hadn't ended. No rate was checked for a precursor of Mo, Ru or Hf, on a native oxide, or for any precursor on a layer. The Al₂O₃ slab isn't in its lowest form. The values here count from the slab as it was prepared, unless they say otherwise.", "definitions": "Energies are electronic ones, in eV, with no zero-point term. A binding energy, a top and a reaction energy count from the surface and the molecule apart, and are negative where they lie lower. A reaction's top is its highest saddle, or what stands in for one, and its products may lie higher still. Its barrier is that top above the whole molecule's bound state, as it's given. No barrier was searched between that state and the gas or a path's start, so the desorption barrier is taken as the binding's size. A reaction's values are those of the site where its path was followed, and its product may lie lower at another. A table of the fastest reaction's rates takes each method's own fastest at each temperature. But on a layer each reaction's way in from the gas was followed too, and gives the top where it's the harder step. A layer's loss counts from the intact layer, with any co-reactant apart. It's that of one of the better-held molecules, so a weaker one may go sooner, and the last ones later. A method that has no value for it is given r²SCAN+rVV10's in the fates. Those and the uptakes are a freshly dosed layer's, before any co-reactant. A star marks what is bound to the surface, and ·H a molecule or ligand that has taken up a hydrogen.", "rates": {"about": "Rates are by transition-state theory, from each named method's energies on r²SCAN+rVV10's structures, with a value for each temperature. The spread is the range of the methods' logarithms. rev-vdW-DF2 and optB88-vdW are close kin, so their agreement shows little. Gases are ideal, with their translation, rigid rotation, symmetry number and spin. Calculated vibrations are r²SCAN+rVV10's harmonic ones, of the whole molecule and of the surface's light atoms that it engages. A small imaginary one counts as real, and any under 50 cm⁻¹ is raised to that. Vibrations from the clean face are r²SCAN+rVV10's harmonic ones for the same sort of state without the inhibitor, so they leave out any entropy that crowding takes. Estimated vibrations come from a rule of ours, which turns a gas's rigid motions into soft vibrations and is fitted to calculated ones, so their prefactors are only typical ones. On 919 calculated states, most of them outside that fit, it misses the free energy's thermal part by 12% on average (about 13-fold in a rate at 280 °C), and by far more with bulky ligands, so it's shifted to match a like calculated state where there is one. Every site is taken to cover 0.2 nm², to match the calculated one, to ignore its neighbours and to trap each molecule that strikes it while it's empty. Desorption follows from that by detailed balance. “At once” marks a constant over kT/h, about 10¹³ s⁻¹, where this theory fails and no spread is given. A reaction's rate is how fast an unreacted site is converted for good, if that were its only reaction. A product can fall back until its by-product leaves, or until a further step uses it up, which is assumed to take a second. Only the time that a site spends unreacted is counted, so a rate can exceed that step's. A layer's group that leaves as a molecule counts as lost only once it's in the gas. An H atom that splits off an arriving molecule on a metal is assumed not to return. The rate includes the wait for a molecule, so it can't exceed the collisions, and methods that all reach that limit may still differ on the barrier. Tunnelling, other conformers and a weakly bound molecule's free gliding are left out, so the spread isn't the whole error. These are single steps on an ideal face, and not rates of growth.", "celsius": [250, 400, 550], "pressures_Pa": {"precursor": 10, "inhibitor": 100, "co-reactant": 100}}, "surfaces": {"TiN(100)": {"is": "bare TiN(100)", "work_function_eV": {"r²SCAN+rVV10": 2.79}}, "Al₂O₃": {"is": "amorphous Al₂O₃ with 7.2 OH per nm²", "note": "This is one patch of 1.1 nm² of one glass, whose sites differ from each other and from other patches'.", "slab's_band_edges_from_the_vacuum_eV": {"r²SCAN+rVV10": {"highest_filled": -6.72, "lowest_empty": -2.14}, "HSE06-D3(BJ)": {"highest_filled": -7.6, "lowest_empty": -1.92}}}}, "precursor_on_the_clean_surfaces": {"TiN(100)": {"whole_molecule": {"held_by": "1 bond between its W and the face's N and 4 bonds between its F and the face's Ti", "shortest_distances_Å": {"its W to the face's N": 2.05, "its F to the face's Ti": 2.03}, "its_most_stretched_bond": "W–F, by 13%", "bader_charge_of_the_bound_molecule_e": -1.38, "binding_energy_eV": {"r²SCAN+rVV10": -3.66, "rev-vdW-DF2": -2.94, "optB88-vdW": -3.18, "spread": "0.72 eV (20%)"}, "vibrations": "calculated", "desorption": {"log10_prefactor_per_second_at_400_C": 17.7, "log10_rate_constant_per_second": {"r²SCAN+rVV10": [-16.3, -8.7, -3.9], "rev-vdW-DF2": [-9.4, -3.3, 0.5], "optB88-vdW": [-11.7, -1.0]}}}, "fastest_reaction_by_r²SCAN+rVV10_at_400_C": {"equation": "WF₆ → WF₅* + F*", "sort": "scission of its W–F bond", "lengths_at_its_top_Å": {"W–F, parting": 2.82}, "bader_charge_of_the_gas's_atoms_at_its_end_e": -1.73, "reaction_energy_eV": {"r²SCAN+rVV10": -4.99, "rev-vdW-DF2": -4.08, "optB88-vdW": -4.39, "spread": "0.91 eV (18%)"}, "vibrations": "calculated", "log10_prefactor_per_second_at_400_C": 13.1}}, "Al₂O₃": {"doubts": ["Some of these results are doubtful; see the notes after them."], "whole_molecule": {"held_by": "1 bond between its W and the face's O, 1 bond between its F and the face's Al and 4 hydrogen bonds between its F and the face's H", "shortest_distances_Å": {"its W to the face's O": 1.77, "its F to the face's Al": 1.92, "its F to the face's H": 1.41}, "its_most_stretched_bond": "W–F, by 14%", "bader_charge_of_the_bound_molecule_e": -0.68, "binding_energy_eV": {"r²SCAN+rVV10": -1.97, "rev-vdW-DF2": -1.42, "optB88-vdW": -1.66, "HSE06-D3(BJ)": -1.86, "ωB97M-V": -2.02, "spread": "0.60 eV (30%)"}, "vibrations": "calculated", "desorption": {"log10_prefactor_per_second_at_400_C": 18.4, "log10_rate_constant_per_second": {"r²SCAN+rVV10": [0.9, 4.8, 7.3], "rev-vdW-DF2": [6.2, 8.9, 10.6], "optB88-vdW": [3.9, 7.2, 9.2], "HSE06-D3(BJ)": [1.9, 5.6, 7.9], "ωB97M-V": [0.4, 4.5, 7.0], "spread": [5.8, 4.4, 3.6]}}}, "fastest_reaction_by_r²SCAN+rVV10_at_400_C": {"equation": "O–H* + WF₆ → O–WF₅* + HF", "doubts": ["Its top is the highest structure on the lowest way through all that DFT's search calculated, and may be no true saddle.", "Some of these results are doubtful; see the notes after them."], "sort": "exchange of its F with the face's O–H", "lengths_at_its_top_Å": {"O–H, parting": 1.32, "H–F, forming": 1.05, "W–O, forming": 1.91}, "reaction_energy_with_the_by_product_in_the_gas_eV": {"r²SCAN+rVV10": -1.24, "rev-vdW-DF2": -1.05, "optB88-vdW": -1.21, "HSE06-D3(BJ)": -1.45, "ωB97M-V": -1.34, "spread": "0.40 eV (32%)"}, "desorption_barrier_of_the_by_product_eV": {"r²SCAN+rVV10": 0.55, "rev-vdW-DF2": 0.49, "optB88-vdW": 0.52, "HSE06-D3(BJ)": 0.48, "ωB97M-V": 0.48, "spread": "0.07 eV (13%)"}, "vibrations": "calculated", "log10_prefactor_per_second_at_400_C": 13.9, "notes_on_the_results": {"doubts": ["An approximate top stands in for its transition state, so its rate is rough."]}}, "other_reactions": [{"equation": "WF₆ → WF₅* + F*", "doubts": ["Some of these results are doubtful; see the notes after them."], "r²SCAN+rVV10": {"reaction_energy_eV": -1.61}, "notes_on_the_results": {"doubts": ["At 400 °C its product mostly falls back.", "Its saddle is very loose, or another motion's."]}}], "notes_on_the_results": {"doubts": ["2 of the face's protons moved to, or well towards, another atom under the bound molecule. The binding includes that, and no barrier to it was searched for."]}}}, "inhibitor_on_the_clean_surfaces": {"TiN(100)": {"doubts": ["Some of these results are doubtful; see the notes after them."], "whole_molecule": {"held_by": "1 bond between its O and the face's Ti and 1 hydrogen bond between its H and the face's N", "shortest_distances_Å": {"its O to the face's Ti": 2.17, "its H to the face's N": 1.56}, "its_most_stretched_bond": "O–H, by 9%", "bader_charge_of_the_bound_molecule_e": -0.11, "binding_energy_eV": {"r²SCAN+rVV10": -1.21, "rev-vdW-DF2": -1.04, "optB88-vdW": -1.12, "spread": "0.17 eV (14%)"}, "vibrations": "calculated", "desorption": {"log10_prefactor_per_second_at_400_C": 16.9, "log10_rate_constant_per_second": {"r²SCAN+rVV10": [5.9, 8.4, 9.9], "rev-vdW-DF2": [7.5, 9.6, 10.9], "optB88-vdW": [6.8, 9.1, 10.5], "spread": [1.6, 1.2, 1.0]}}}, "fastest_reaction_by_r²SCAN+rVV10_at_400_C": {"equation": "AcOH → OAc* + H*, by O–H scission, with the H going to the face's N", "doubts": ["Some of these results are doubtful; see the notes after them."], "sort": "scission of its O–H bond at the face's N", "lengths_at_its_top_Å": {"O–H, parting": 1.17, "H–N, forming": 1.35}, "bader_charge_of_the_gas's_atoms_at_its_end_e": -0.4, "reaction_energy_eV": {"r²SCAN+rVV10": -1.87, "rev-vdW-DF2": -1.57, "optB88-vdW": -1.7, "spread": "0.30 eV (16%)"}, "vibrations": "calculated", "notes_on_the_results": {"doubts": ["By r²SCAN+rVV10 at 400 °C its H could return within a second, so its rate holds only if that H is carried off."]}}, "notes_on_the_results": {"doubts": ["The program warned of the electronic state or energy of the bound molecule (density in vacuum)."]}}, "Al₂O₃": {"doubts": ["Some of these results are doubtful; see the notes after them."], "whole_molecule": {"held_by": "1 bond between its O and the face's Al and 1 hydrogen bond between its H and the face's O", "shortest_distances_Å": {"its O to the face's Al": 1.88, "its H to the face's O": 1.4}, "its_most_stretched_bond": "O–H, by 12%", "bader_charge_of_the_bound_molecule_e": -0.08, "binding_energy_eV": {"r²SCAN+rVV10": -1.5, "rev-vdW-DF2": -1.32, "optB88-vdW": -1.42, "HSE06-D3(BJ)": -1.42, "ωB97M-V": -1.42, "spread": "0.18 eV (12%)"}, "vibrations": "calculated", "desorption": {"log10_prefactor_per_second_at_400_C": 18.1, "log10_rate_constant_per_second": {"r²SCAN+rVV10": [4.5, 7.6, 9.5], "rev-vdW-DF2": [6.2, 8.9, 10.5], "optB88-vdW": [5.3, 8.2, 10.0], "HSE06-D3(BJ)": [5.3, 8.2, 10.0], "ωB97M-V": [5.3, 8.2, 10.0], "spread": [1.7, 1.3, 1.0]}}}, "fastest_reaction_by_r²SCAN+rVV10_at_400_C": {"equation": "OH* + AcOH → OAc* + H₂O", "sort": "condensation of its O–H with the face's O–H group", "lengths_at_its_top_Å": {"O–H, parting": 1.03, "H–O, forming": 1.53, "Al–O, forming": 2.64}, "reaction_energy_with_the_by_product_in_the_gas_eV": {"r²SCAN+rVV10": -0.63, "rev-vdW-DF2": -0.54, "optB88-vdW": -0.62, "HSE06-D3(BJ)": -0.71, "ωB97M-V": -0.67, "spread": "0.17 eV (27%)"}, "the_same_with_the_product_settled_to_a_lower_form_which_the_rates_do_not_use_eV": {"r²SCAN+rVV10": -0.81, "rev-vdW-DF2": -0.67, "optB88-vdW": -0.75, "HSE06-D3(BJ)": -0.77, "ωB97M-V": -0.9, "spread": "0.23 eV (28%)"}, "desorption_barrier_of_the_by_product_eV": {"r²SCAN+rVV10": 0.39, "rev-vdW-DF2": 0.35, "optB88-vdW": 0.35, "HSE06-D3(BJ)": 0.23, "ωB97M-V": 0.24, "spread": "0.16 eV (41%)"}, "vibrations": "calculated and estimated", "log10_prefactor_per_second_at_400_C": 13.4}, "other_reactions": [{"equation": "AcOH → OAc* + H*, by O–H scission", "doubts": ["Some of these results are doubtful; see the notes after them."], "r²SCAN+rVV10": {"reaction_energy_eV": -1.46}, "notes_on_the_results": {"doubts": ["At 400 °C its product mostly falls back.", "Its top is a saddle that a separate search of ours found, and wasn't converged again here.", "Its reaction energy is that of a lower form of the product, to which no way was calculated."]}}], "notes_on_the_results": {"doubts": ["One of the face's protons moved to, or well towards, another atom under the bound molecule. The binding includes that, and no barrier to it was searched for."]}}}, "inhibitor_layers": {"TiN(100)": {"form": "a layer of C₂H₃O₂ from AcOH, held by O–Ti bonds (AcOH → C₂H₃O₂* + ½ H₂)", "molecules_in_the_cell": 10, "molecules_per_nm2": 5.6, "height_Å": 4.5, "bonds_to_the_face": {"O–Ti": {"for_each_molecule": 2.0, "mean_Å": 2.05}}, "share_of_the_face_hidden_from_above": 0.87, "widest_opening_from_above_Å": 1.7, "widest_opening_with_one_missing_Å": 4.1, "energy_of_adding_the_first_eV": {"r²SCAN+rVV10": -2.52, "rev-vdW-DF2": -2.22, "optB88-vdW": -2.38, "spread": "0.30 eV (12%)"}, "loss_by_heat": {"equation": "C₂H₃O₂* → C₂H₃O* + O*", "doubts": ["An acid's layer on a metal may also decompose by C–H scission, which wasn't searched, and so may go far sooner than this.", "Some of these results are doubtful; see the notes after them."], "reaction_energy_eV": {"r²SCAN+rVV10": 1.97, "rev-vdW-DF2": 2.08, "optB88-vdW": 1.93, "spread": "0.15 eV (8%)"}, "vibrations": "calculated and estimated", "notes_on_the_results": {"doubts": ["By r²SCAN+rVV10 at 400 °C its product mostly falls back, so its rate of crossing is an upper limit on its decomposing by this path.", "In C₂H₃O₂* → C₂H₃O* + O* nothing was followed to the gas. Its products lie where the path ended, which may be far above their lowest places. So the molecule may decompose nearly as fast as it crosses that top."]}}, "loss_by_H₂": {"equation": "C₂H₃O₂* + H₂ → AcOH + H*", "doubts": ["Some of these results are doubtful; see the notes after them."], "note": "In r²SCAN+rVV10 its top is crossed far faster than this, and the rate is set by the escape of what leaves.", "reaction_energy_with_the_by_product_adsorbed_eV": {"r²SCAN+rVV10": 1.04, "rev-vdW-DF2": 1.06, "optB88-vdW": 1.09, "spread": "0.05 eV (5%)"}, "reaction_energy_with_the_by_product_in_the_gas_eV": {"r²SCAN+rVV10": 2.88, "rev-vdW-DF2": 2.73, "optB88-vdW": 2.93, "spread": "0.20 eV (7%)"}, "vibrations": "calculated", "log10_rate_per_molecule_per_second": {"r²SCAN+rVV10": [-19.5, -13.3, -9.4], "rev-vdW-DF2": [-18.1, -12.2, -8.5], "optB88-vdW": [-20.0, -13.7, -9.7], "spread": [1.9, 1.5, 1.2]}, "notes_on_the_results": {"doubts": ["Another proposed path, which might be lower, came to nothing in DFT.", "Its saddle is very loose, or another motion's."]}}}, "Al₂O₃": {"form": "a layer of C₂H₃O₂ from AcOH, held by O–Al bonds, in place of some of the face's OH (AcOH + OH* → C₂H₃O₂* + H₂O)", "height_Å": 2.7, "bonds_to_the_face": {"O–Al": {"for_each_molecule": 1.7, "mean_Å": 1.9}}, "hydrogen_bonds": {"the face's O–H to its O": {"for_each_molecule": 0.3, "mean_Å": 1.66}}, "share_of_the_face_hidden_from_above": 0.86, "widest_opening_from_above_Å": 1.9, "widest_opening_with_one_missing_Å": 3.0, "face's_protons_left_in_the_cell": {"O–H": 2}, "energy_of_adding_the_first_eV": {"r²SCAN+rVV10": -0.81, "rev-vdW-DF2": -0.65, "optB88-vdW": -0.74, "HSE06-D3(BJ)": -0.77, "ωB97M-V": -0.88, "spread": "0.23 eV (28%)"}, "loss_by_heat": {"equation": "C₂H₃O₂* + H* → AcOH", "doubts": ["Some of these results are doubtful; see the notes after them."], "reaction_energy_with_the_by_product_in_the_gas_eV": {"r²SCAN+rVV10": 1.82, "rev-vdW-DF2": 1.57, "optB88-vdW": 1.78, "HSE06-D3(BJ)": 1.63, "ωB97M-V": 1.86, "spread": "0.29 eV (16%)"}, "vibrations": "calculated and estimated", "notes_on_the_results": {"doubts": ["Its top has no imaginary vibration among the atoms that were moved, so it's very flat, or needs more of the face to move.", "Bonds other than its own changed too, and the energies include that.", "The step C₂H₃O₂* + H* → AcOH uses up a cell's 2 remaining acidic H, so by itself it can take at most 2 of its 6 molecules, and only thins the layer.", "The layer is crowded, in that its weakest molecule gains 1.1 eV less than a lone one in r²SCAN+rVV10. Any one molecule's loss can relieve that, so a fast loss may only thin the layer."]}}, "loss_by_H₂": {"equation": "C₂H₃O₂* + H₂ → AcOH + H*", "doubts": ["Some of these results are doubtful; see the notes after them."], "reaction_energy_with_the_by_product_in_the_gas_eV": {"r²SCAN+rVV10": 1.91, "rev-vdW-DF2": 1.73, "optB88-vdW": 1.91, "HSE06-D3(BJ)": 1.75, "ωB97M-V": 1.89, "spread": "0.18 eV (9%)"}, "vibrations": "calculated", "log10_rate_per_molecule_per_second": {"r²SCAN+rVV10": [-10.7, -6.9, -4.8], "rev-vdW-DF2": [-9.7, -6.7, -4.8], "optB88-vdW": [-10.7, -7.1], "HSE06-D3(BJ)": [-9.6, -6.7, -4.8], "ωB97M-V": [-11.1, -7.9, -5.9]}, "notes_on_the_results": {"doubts": ["The layer is crowded, in that its weakest molecule gains 1.1 eV less than a lone one in r²SCAN+rVV10. Any one molecule's loss can relieve that, so a fast loss may only thin the layer."]}}, "notes_on_the_results": {"doubts": ["At 200 °C, with the inhibitor at 100 Pa and what it gives off at 0.1 Pa, this layer's free energy is up to 0.5 eV a cell above that of a layer of 4 molecules, by r²SCAN+rVV10 and a lone molecule's thermal terms. So it would fill only with more of the inhibitor, or less of that gas."]}}}, "precursor_on_a_full_layer": {"TiN(100)": {"doubts": ["Some of these results are doubtful; see the notes after them."], "whole_molecule": {"held_by": "the charge that it has traded with the surface, with no bond or hydrogen bond, going by distances", "shortest_distances_Å": {"its F to an inhibitor's H": 2.43}, "height_of_its_W_above_the_undisturbed_layer's_highest_heavy_atom_Å": 2.5, "bader_charge_of_the_bound_molecule_e": -0.62, "binding_energy_eV": {"r²SCAN+rVV10": -1.05, "rev-vdW-DF2": -0.82, "optB88-vdW": -1.02, "spread": "0.23 eV (22%)"}, "vibrations": "estimated", "desorption": {"log10_prefactor_per_second_at_400_C": 15.5, "log10_rate_constant_per_second": {"r²SCAN+rVV10": [6.7, 8.7, 9.9], "rev-vdW-DF2": [8.9, 10.4, 11.3], "optB88-vdW": [7.0, 8.9, 10.1], "spread": [2.2, 1.7, 1.4]}}}, "other_reactions": [{"equation": "[C₂H₃O₂]* + WF₆ → F* + [C₂H₃O₂]WF₅*, where the inhibitor's group is in square brackets", "doubts": ["Some of these results are doubtful; see the notes after them."], "r²SCAN+rVV10": {"reaction_energy_eV": -0.78}, "notes_on_the_results": {"doubts": ["At 400 °C its product mostly falls back.", "Its saddle wasn't followed down to the reactants and the products."]}}], "notes_on_the_results": {"doubts": ["The bound precursor is partly or wholly an ion, with no bond to the face or the layer. Such ions repel, so this binding holds only for about one to a cell, and doesn't show that they would fill the sites. No hybrid checked that transfer of charge, which semilocal functionals tend to overstate."]}}, "Al₂O₃": {"note": "These take the layer as given, though r²SCAN+rVV10 doesn't show it to stay at 400 or 550 °C.", "whole_molecule": {"held_by": "bonding of its W to an inhibitor's O", "shortest_distances_Å": {"its W to an inhibitor's O": 2.22}, "height_of_its_W_above_the_undisturbed_layer's_highest_heavy_atom_Å": 1.4, "bader_charge_of_the_bound_molecule_e": -0.18, "binding_energy_eV": {"r²SCAN+rVV10": -0.56, "rev-vdW-DF2": -0.28, "optB88-vdW": -0.45, "HSE06-D3(BJ)": -0.46, "ωB97M-V": -0.5, "spread": "0.28 eV (50%)"}, "vibrations": "estimated", "desorption": {"log10_rate_constant_per_second": {"r²SCAN+rVV10": ["at once", "at once", "at once"], "rev-vdW-DF2": ["at once", "at once", "at once"], "optB88-vdW": ["at once", "at once", "at once"], "HSE06-D3(BJ)": ["at once", "at once", "at once"], "ωB97M-V": ["at once", "at once", "at once"]}}}, "fastest_reaction_by_r²SCAN+rVV10_at_400_C": {"equation": "[C₂H₃O₂]* + WF₆ → F* + [C₂H₃O₂]WF₅*, where the inhibitor's group is in square brackets", "doubts": ["Some of these results are doubtful; see the notes after them."], "sort": "an attack at the O that anchors the inhibitor, with a ligand going to the face's Al", "lengths_at_its_top_Å": {"W–F, parting": 2.35, "W–O, forming": 1.98, "F–Al, forming": 1.83}, "reaction_energy_eV": {"r²SCAN+rVV10": 0.02, "rev-vdW-DF2": 0.43, "optB88-vdW": 0.14, "HSE06-D3(BJ)": 0.28, "ωB97M-V": 0.1, "spread": "0.41 eV"}, "vibrations": "estimated", "log10_prefactor_per_second_at_400_C": 13.3, "notes_on_the_results": {"doubts": ["By r²SCAN+rVV10 at 400 °C its product mostly falls back, so its rate rests on the assumed further step, and would be higher if that is quicker.", "Its saddle wasn't followed down to the reactants and the products.", "The search met a form of the layer that lies 0.28 eV below the one that it was given, and its energies count from that.", "Other bonds changed too, or an inhibitor was pushed up, and the energies include that."]}}, "other_reactions": [{"equation": "O–H* + WF₆ → O–WF₅* + HF", "doubts": ["Some of these results are doubtful; see the notes after them."], "r²SCAN+rVV10": {"reaction_energy_with_the_by_product_in_the_gas_eV": 1.2}, "notes_on_the_results": {"doubts": ["Its saddle wasn't followed down to the reactants and the products.", "In the learned potential its products didn't keep the equation's bonds while they lay together on the surface, so only their energy apart is given.", "The search met a form of the layer that lies 0.28 eV below the one that it was given, and its energies count from that.", "Other bonds changed too, or an inhibitor was pushed up, and the energies include that."]}}], "notes_on_the_results": {"doubts": ["The search met a form of the layer that lies 0.28 eV below the one that it was given, and its energies count from that."]}}}, "precursor_on_a_layer_with_one_molecule_missing": {"TiN(100)": {"not_searched": ["The products of scission of its W–F bond didn't keep their bonds as DFT relaxed them."], "whole_molecule": {"held_by": "bonding of its F to the face's Ti", "shortest_distances_Å": {"its F to the face's Ti": 2.11}, "height_of_its_W_above_the_undisturbed_layer's_highest_heavy_atom_Å": -0.6, "bader_charge_of_the_bound_molecule_e": -0.97, "binding_energy_eV": {"r²SCAN+rVV10": -2.56, "rev-vdW-DF2": -1.9, "optB88-vdW": -2.28, "spread": "0.66 eV (26%)"}, "vibrations": "estimated", "desorption": {"log10_prefactor_per_second_at_400_C": 17.9, "log10_rate_constant_per_second": {"r²SCAN+rVV10": [-6.1, -0.7, 2.6], "rev-vdW-DF2": [0.2, 4.1, 6.6], "optB88-vdW": [-3.5, 1.3, 4.3], "spread": [6.3, 4.8, 4.0]}}}}, "Al₂O₃": {"note": "These take the layer as given, though r²SCAN+rVV10 doesn't show it to stay at 400 or 550 °C.", "whole_molecule": {"held_by": "no bond or hydrogen bond, going by distances", "shortest_distances_Å": {"its F to the face's Al": 3.01}, "height_of_its_W_above_the_undisturbed_layer's_highest_heavy_atom_Å": -1.5, "bader_charge_of_the_bound_molecule_e": -0.05, "binding_energy_eV": {"r²SCAN+rVV10": -0.55, "rev-vdW-DF2": -0.38, "optB88-vdW": -0.66, "HSE06-D3(BJ)": -0.58, "ωB97M-V": -0.56, "spread": "0.28 eV (51%)"}, "vibrations": "estimated", "desorption": {"log10_prefactor_per_second_at_400_C": 15.5, "log10_rate_constant_per_second": {"r²SCAN+rVV10": [11.5, 12.4, 13.0], "rev-vdW-DF2": ["at once", "at once", "at once"], "optB88-vdW": [10.5, 11.6, 12.3], "HSE06-D3(BJ)": [11.2, 12.2, 12.8], "ωB97M-V": [11.4, 12.4, 12.9]}}}, "fastest_reaction_by_r²SCAN+rVV10_at_400_C": {"equation": "O–H* + WF₆ → O–WF₅* + HF", "doubts": ["Some of these results are doubtful; see the notes after them."], "sort": "exchange of its F with the face's O–H", "lengths_at_its_top_Å": {"O–H, parting": 1.34, "H–F, forming": 1.05, "W–O, forming": 2.21}, "reaction_energy_with_the_by_product_in_the_gas_eV": {"r²SCAN+rVV10": 0.27, "rev-vdW-DF2": 0.54, "optB88-vdW": 0.28, "HSE06-D3(BJ)": 0.21, "ωB97M-V": 0.16, "spread": "0.38 eV (141%)"}, "desorption_barrier_of_the_by_product_eV": "The products lie under 0.1 eV higher apart than where the path ended, which may be a strained state.", "vibrations": "from the clean face and estimated", "log10_prefactor_per_second_at_400_C": 11.0, "notes_on_the_results": {"doubts": ["The search met a form of the layer that lies 0.39 eV below the one that it was given, and its energies count from that.", "The search moved inhibitors by up to 3.3 Å across the face, and the energies include that. No barrier to those moves was calculated, so the layer may block more than this shows.", "Other bonds changed too, or an inhibitor was pushed up, and the energies include that."]}}, "other_reactions": [{"equation": "[C₂H₃O₂]* + WF₆ → F* + [C₂H₃O₂]WF₅*, where the inhibitor's group is in square brackets", "r²SCAN+rVV10": {"reaction_energy_eV": -0.11}, "notes_on_the_results": {"doubts": ["At 400 °C its product mostly falls back.", "The search met a form of the layer that lies 0.39 eV below the one that it was given, and its energies count from that."]}}], "notes_on_the_results": {"doubts": ["The search met a form of the layer that lies 0.39 eV below the one that it was given, and its energies count from that."]}}}, "comparison": {"about": "These are calculated steps on ideal slabs, and no forecast of whether or where a film grows, even where the methods agree. A rule that we built on such steps called 22 of 50 published cases of selective deposition rightly (44%), where always saying “no selectivity” gets 25. What follows comes from the same states as the rates above. The precursor's uptake is how often an empty site gains it for at least a second. Where the bound molecule stays that long, every collision is assumed to count, less any that a calculated saddle before that state turns back. Otherwise it's the collisions times the chance of its likeliest reaction that leaves its central atom there. It has a range where a product can fall back or carry that atom off, or where the whole molecule, if it ignored its neighbours, would fill most sites but leaves within a second, as the further step that uses that state up takes a second or no time. Where r²SCAN+rVV10 has a by-product leave within that second, its calculated exit is the further step, and gives no range. By our own criterion the inhibitor stays where a lone molecule takes the layer's form within 100 s at 100 Pa, and then can't return to the gas within a second. A form that loses an H to a metal, or an acidic one to a bare metallic nitride's N or a metal's adsorbed O (whose hop to the metal is assumed), stays instead unless it's over 0.2 eV uphill in free energy, with that H adsorbed or gone as H₂ at 0.1 Pa, and always where we lack the H's energy. The layer is then taken to be complete, unless heat removes one of its molecules, or takes one over the top of a scission on a metal (other than a β hydrogen's), within a second, which may only thin it, and the precursor then has no rate. Nor has it where a form that wouldn't last crosses such a top, or loses one of two fragments other than H, sooner than it returns to the gas. Otherwise, where no form stays the surface is taken to be clean, though a few molecules may still break there, and where only another form does, whose layer wasn't calculated, the precursor has no rate. A layer is full by our own cut-off on what a further molecule gains, and a missing molecule's site is as it was before the inhibitor came. Further bonds, cross-links and reactions of a molecule's leftover ligands are left out, and only a few sorts of loss were searched. A form that has given off a by-product is assumed not to return, though on a hydroxylated oxide it might, by taking a neighbouring OH's proton.", "the_inhibitor's_fate": {"TiN(100)": {"note": "These leave out a possible way of decomposing, which wasn't searched.", "r²SCAN+rVV10": ["stays", "stays", "stays"], "rev-vdW-DF2": ["stays", "stays", "stays"], "optB88-vdW": ["stays", "stays", "may decompose"]}, "Al₂O₃": {"rev-vdW-DF2": ["stays but may not fill its layer", "is thinned by heat", "is thinned by heat"], "optB88-vdW": ["stays but may not fill its layer", "is thinned by heat", "is thinned by heat"], "ωB97M-V": ["stays but may not fill its layer", "stays", "is thinned by heat"]}}, "log10_of_the_precursor's_uptake_on_TiN(100)_over_that_on_Al₂O₃": {"without the inhibitor": {"r²SCAN+rVV10": [0.1, 0.5, "0.0 to 1.1"], "rev-vdW-DF2": ["0.0 to 2.0", "0.0 to 2.6", "0.1 to 2.9"], "optB88-vdW": [0.6, "0.0 to 1.4", "0.0 to 1.9"], "spread": [1.9, 2.1, 1.8]}}, "at_400_C": {"the inhibitor": "By r²SCAN+rVV10, on TiN(100) the inhibitor stays, and on Al₂O₃ it is thinned by heat. On TiN(100) the layer's form lasts only if the H that it loses is carried off. On TiN(100) the layer may decompose far sooner than calculated, by a scission that wasn't searched. On Al₂O₃ heat removes a better-held molecule of the layer in very roughly 10^0 s (C₂H₃O₂* + H* → AcOH, +1.8 eV), but that uses up the acidic H, and so only thins it. What that leaves can differ from the calculated gap. By HSE06-D3(BJ), on Al₂O₃ it stays but may not fill its layer. By ωB97M-V, on Al₂O₃ it stays.", "without the inhibitor": "By r²SCAN+rVV10, on TiN(100) the precursor binds by 3.7 eV and stays, and is assumed to be taken up at every collision, which is an upper limit, as any barrier on its way in is left out. On Al₂O₃ the precursor is taken up by reacting (O–H* + WF₆ → O–WF₅* + HF), at very roughly 10^4 s⁻¹. On Al₂O₃ the top is approximate, so the rate is rough. On Al₂O₃ part of that reaction's way has no calculated top, so the rate may be too high. Its calculated uptake is within tenfold on the two by r²SCAN+rVV10, but left undecided between the two by rev-vdW-DF2 and optB88-vdW. It's over 1 s⁻¹ on both by all 3 methods."}}, "run_times": {"about": "Measured hours of all the calculations that this pair draws on, most of which other records share. A card is a GPU.", "programs": ["dft", "dft", "PET-MAD-S 1.6.0", "dft-python", "simple-dftd3 1.7"], "r²SCAN+rVV10": {"core_hours": 1813.89}, "rev-vdW-DF2": {"core_hours": 155.75}, "optB88-vdW": {"core_hours": 216.32}, "HSE06-D3(BJ)": {"core_hours": 49.07, "card_hours": 0.13}, "ωB97M-V": {"core_hours": 120.04, "card_hours": 0.22}, "searches, and other runs": {"core_hours": 1158.65, "card_hours": 0.37}}}